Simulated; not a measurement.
{"material": "amorphous Si₉₀C₁₀ at 2.368 g/cm³", "nominal_atomic_percent": {"C": 10.0, "Si": 90.0}, "how_its_cells_were_made": "Learned potentials (NEPs) cooled 6 melts of about 100 atoms (starting temperature 2600 to 3100 K) at 6 to 27 K/ps, at the stated density. Of several coolings of each, the amorphous one of lowest energy was annealed by the learned potential PET-MAD. The amorphous ones were 2 from NEP89 and 4 from the NEP fitted to PBEsol. VASP, in r²SCAN+rVV10 without spin, then relaxed each glass's atoms at 0 K. Springs hindered gas molecules from forming while it was hot. The density is an input. So fast a quench leaves far more dangling bonds than a real film has, and the composition may really crystallise or unmix.", "cell": "Number 2 of 6. One cell's values scatter about the glass's.", "atoms_in_the_cell": {"C": 10, "Si": 90}, "structure": {"method": "A learned potential's quench, last relaxed in r²SCAN+rVV10 by our DFT code.", "cubic_cell_side_angstrom": 12.291, "positions_angstrom": {"C": [[3.99, 7.49, 3.41], [2.21, 4.69, 2.55], [11.92, 3.1, 3.06], [11.33, 5.84, 3.12], [3.74, 4.84, 5.26], [11.55, 4.74, 5.59], [11.31, 8.12, 5.6], [1.58, 6.98, 4.67], [8.99, 3.6, 3.68], [12.21, 4.89, 0.44]], "Si": [[3.12, 11.38, 1.2], [10.19, 6.98, 10.44], [8.71, 8.0, 2.39], [10.5, 4.1, 0.36], [8.29, 2.45, 5.03], [3.77, 7.8, 7.29], [6.73, 10.16, 7.84], [4.86, 7.71, 9.35], [5.04, 2.42, 0.9], [6.62, 11.36, 0.82], [2.9, 5.89, 3.87], [6.18, 1.04, 11.75], [7.09, 9.62, 11.63], [9.09, 10.7, 10.99], [8.49, 6.28, 6.04], [1.19, 4.05, 11.67], [6.71, 5.45, 7.22], [10.72, 4.24, 3.96], [5.47, 9.86, 9.96], [7.52, 4.57, 2.83], [5.78, 9.78, 5.65], [8.76, 0.27, 9.56], [10.07, 9.97, 2.74], [5.56, 7.65, 4.51], [11.95, 0.34, 0.5], [6.81, 7.89, 0.97], [4.61, 8.32, 1.83], [9.28, 3.33, 8.25], [2.44, 11.86, 6.27], [0.74, 8.58, 0.05], [0.83, 11.83, 4.52], [9.66, 0.15, 0.12], [5.57, 11.74, 4.39], [0.2, 2.19, 8.15], [4.97, 10.67, 2.31], [9.25, 3.77, 10.62], [10.29, 5.04, 6.94], [1.79, 6.88, 6.58], [2.72, 0.55, 10.12], [3.36, 10.76, 11.04], [6.27, 5.81, 9.43], [7.03, 5.57, 0.64], [7.24, 0.92, 3.63], [4.7, 4.11, 10.11], [2.84, 7.47, 0.37], [2.83, 5.17, 0.8], [9.55, 10.72, 6.07], [2.52, 8.57, 4.1], [11.32, 9.96, 4.85], [9.04, 9.53, 8.01], [2.55, 2.83, 3.08], [2.96, 1.44, 1.24], [4.26, 3.1, 4.59], [9.26, 0.7, 6.23], [10.46, 9.3, 9.82], [1.6, 10.43, 2.78], [12.23, 8.03, 7.31], [2.77, 4.96, 9.05], [0.53, 3.4, 6.14], [8.83, 2.44, 2.08], [10.36, 1.29, 8.19], [8.59, 11.84, 2.11], [0.18, 10.03, 8.7], [12.04, 10.32, 1.37], [11.43, 6.15, 8.64], [11.07, 2.15, 1.73], [5.66, 1.55, 7.64], [7.22, 3.21, 7.03], [4.3, 1.01, 5.77], [3.45, 9.73, 5.98], [1.33, 0.06, 8.28], [0.69, 2.03, 4.2], [7.42, 0.08, 7.66], [1.42, 1.65, 11.79], [2.84, 7.13, 10.27], [5.96, 2.8, 2.99], [2.47, 4.65, 6.7], [1.68, 9.19, 10.29], [0.33, 4.7, 2.28], [8.33, 1.75, 11.34], [11.66, 6.68, 12.25], [12.01, 6.55, 4.7], [4.89, 6.12, 6.07], [4.95, 4.57, 0.09], [7.58, 6.65, 3.93], [8.12, 5.77, 10.87], [10.23, 6.36, 1.7], [4.81, 1.72, 9.84], [0.57, 4.25, 9.42], [9.48, 8.32, 6.11]]}}, "density": {"method": "It's an input.", "g_per_cm3": 2.37}, "pressure": {"method": "The static pressure at that density, in r²SCAN+rVV10 by our DFT code.", "known_error": "It was within 1.5 GPa of VASP's in 19 films. It depends on the quench, and isn't a prediction of a deposited film's stress.", "gpa": -0.7}, "thermal_conductivity": {"method": "Calculated by the harmonic theory of Allen and Feldman, in r²SCAN+rVV10 without spin, by our plane-wave PAW DFT code. That relaxed the cell's atoms again at its volume, to 0.003 eV/Å, and found its force constants by perturbation theory, at 500 eV and the k-point (¼, ¼, ¼). They were interpolated to 4×4×4 wavevectors, with the long-ranged forces of the Born charges. A mode's diffusivity sums its couplings to the others by the heat flux, and we gave that sum's delta function a Gaussian's standard deviation of 1.2 meV, which is four spacings of the lower half of the modes. The modes have Bose–Einstein statistics, and the structure is frozen at every temperature. Anharmonicity, the long free paths of sound waves, any electrons' heat and a film's interfaces are left out.", "known_error": "It failed its check, and can read far too low. For 17 films of silicon nitride, silicon and carbon at room temperature, it gave a median 0.7 of the measured value, and 0.4 to 1.0 for eight in ten. It told them apart no better than one constant does. Hydrogenated silicon came out at a third of the measured value, and a bulk diamond-like carbon at under a tenth. Three carbon films read 0.8 to 1.5 at room temperature, and 0.4 to 0.9 at 100 K.", "cautions": ["Some of these results are doubtful; see the notes after them."], "at_300_k_w_per_m_k": 0.766, "along_x_y_and_z_at_300_k_w_per_m_k": [0.722, 0.813, 0.764], "by_temperature_w_per_m_k": {"100 K": 0.447, "150 K": 0.596, "200 K": 0.683, "250 K": 0.734, "300 K": 0.766, "400 K": 0.802, "500 K": 0.82, "600 K": 0.831}, "notes_on_the_results": {"cautions": ["In this cell, halving or doubling the Gaussian changes the value at 300 K by 12%.", "In this cell, halving or doubling the Gaussian changes the value at 100 K by 19%."]}}, "dielectric_response": {"method": "Perturbation theory in r²SCAN+rVV10 by our DFT code, on a shifted 2×2×2 mesh, with the ions' part from the harmonic modes at Γ. One soft mode can dominate that part in a cell.", "known_error": "These weren't checked against measurements, and defect levels in a quenched cell's gap can inflate them. In 16 cells the electronic constant was a median 7% above that of a method in VASP, and the static one 11%.", "electronic_dielectric_constant": 17.1, "static_dielectric_constant": 18.3, "mean_born_charges_e": {"C": -3.23, "Si": 0.36}}, "run_times": ["r²SCAN+rVV10 relaxation, perturbation theory with a field and Allen–Feldman sums in our DFT code (100 atoms): 831 s on 16 vCPUs (AMD EPYC)."]}